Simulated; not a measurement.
{"formula": "Ag3InF6", "space_group": "P2_1/c", "property": "effective masses", "method": {"name": "r²SCAN without spin–orbit coupling or phonons, as the bare bands' conductivity masses, averaged over each edge's carriers at 300 K", "program": "The DFT code and BoltzTraP2 26.3.1"}, "notes": ["A carrier's mass is the harmonic mean over directions.", "The distance to the next band is the least at one k-point, among the states within 0.1 eV of the edge.", "A density-of-states mass gives the effective density of states at 300 K, and can lie under the conductivity mass where a band isn't parabolic.", "Spin–orbit coupling on its heavy atoms can change the masses markedly.", "The remaining notes are on the crystal's structure and ground state.", "r²SCAN puts Cu's and Ag's filled d levels too high, so such a compound's gap is typically 1 to 2 eV too narrow, and can close."], "caution": "Some of these results are doubtful; see the notes after them.", "values": {"electron_mass_mₑ": 0.46, "electron_masses_by_direction_mₑ": {"along b": 0.44, "at 16° from the normal to the bc plane": 0.45, "at 16° from c": 0.49}, "electron_density_of_states_mass_mₑ": 0.45, "effective_density_of_conduction_states_at_300_K_per_cm3": 7.6e+18, "conduction_bottom_at": "Γ", "distance_to_the_next_conduction_band_eV": 2.75, "hole_mass_mₑ": 14, "hole_masses_by_direction_mₑ": {"along b": 8.0, "at 9° from the normal to the bc plane": 15, "at 9° from c": 43}, "hole_density_of_states_mass_mₑ": 12, "effective_density_of_valence_states_at_300_K_per_cm3": 1e+21, "valence_top_at": "Γ", "distance_to_the_next_valence_band_eV": 0.0}, "structure": {"cell": {"a": 5.768, "b": 6.269, "c": 9.578, "beta": 121.28}, "sites": [["Ag", "2a", 0, 0, 0], ["Ag", "4e", 0.2039, 0.0736, 0.7455], ["In", "2d", 0.5, 0, 0.5], ["F", "4e", 0.1541, 0.1692, 0.4496], ["F", "4e", 0.257, 0.7286, 0.4148], ["F", "4e", 0.4115, 0.0748, 0.2653]], "relaxed_in": "r²SCAN", "starting_structure": "a calculated one from the Materials Project"}, "ground_state": {"method": "r²SCAN", "program": "dft", "energy_above_hull_meV_per_atom": 13, "magnetic_order": "none"}, "notes_on_the_results": {"notes": ["The gap of these bands, 1.26 eV, is well under HSE06's with spin–orbit coupling, 2.65, so their edges may be other states than the real ones, or have other shapes.", "The remaining notes are on the crystal's structure and ground state.", "Learned potentials relaxed some other structures of this formula and put them higher, and DFT didn't calculate them, so one may still be lower."], "on_the_method": {"known_error": "We have no test on bands as narrow as its holes', whose masses depend strongly on the functional, and whose real carriers often hop as small polarons."}}, "run_times": {"this_property": ["r²SCAN single point with band energies, 5 runs (20 atoms, 36 k-points): from 11 s (bands at 55 k-points) to 38 s (bands at 320 k-points) on 16 vCPUs (AMD EPYC), summing to 1.9 min.", "r²SCAN single point with band energies (20 atoms, 36 k-points, bands at 18 k-points): 15 s on 4 vCPUs (AMD EPYC).", "BoltzTraP2, band interpolation and Boltzmann transport (20 atoms, 11 bands, 406 irreducible k-points): 21 s on 4 vCPUs (Intel Xeon).", "Together these used 32 vCPU-minutes."]}}